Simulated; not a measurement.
{"formula": "Zr2Cd", "space_group": "I4/mmm", "property": "phonon-limited electrical resistivity", "method": {"name": "Harmonic phonons and their coupling to the electrons by linear response in r²SCAN, without spin–orbit coupling, and then the Boltzmann equation, whose result our own script scales to the converged plasma energy", "program": "dft", "known_error": "In our tests it gave 0.35 to 1.6 times the measured resistivities of 37 compounds, and typically 0.85 times."}, "notes": ["The mesh of phonons stands for a supercell 13 Å wide. The electrons' smearing of 0.4 eV, with which the phonons were calculated, can hide a weak charge-density wave. For the sums over the Fermi surface, the phonons and their coupling were interpolated onto a much denser mesh.", "The resistivity that is given without an axis is the inverse of the conductivity's mean over directions, the mean free path is a mean too, and the plasma energy a root mean square.", "In our tests on 20 superconductors, λ in r²SCAN was typically 1.5 times the value inferred from experiment."], "caution": "Some of these results are doubtful; see the notes after them.", "values": {"resistivity_300K_microohm_cm": 39, "resistivity_by_axis_300K_microohm_cm": {"a": 37, "c": 43}, "resistivity_rise_300K_percent_per_K": 0.35, "resistivity_77K_microohm_cm": 6.9, "resistivity_of_8nm_wire_along_best_of_three_axes_300K_microohm_cm": 49, "current_weighted_mean_free_path_300K_nm": 4.6, "drude_lifetime_300K_fs": 7.2, "electronic_thermal_conductivity_by_wiedemann_franz_300K_W_per_m_K": 19, "plasma_energy_eV": 4.2, "plasma_energy_by_axis_eV": {"a": 4.3, "c": 3.9}, "root_mean_square_fermi_speed_1e6_m_per_s": 0.41, "states_of_both_spins_at_fermi_level_per_eV_per_atom": 0.9, "electron_phonon_coupling_lambda": 0.66, "transport_electron_phonon_coupling": 0.64, "phonon_energy_below_which_half_of_the_transport_coupling_lies_meV": 15, "phonon_energy_below_which_half_of_the_resistivity_at_77K_lies_meV": 13}, "structure": {"cell": {"a": 3.091, "c": 13.974}, "sites": [["Zr", "4e", 0, 0, 0.3313], ["Cd", "2a", 0, 0, 0]], "relaxed_in": "r²SCAN", "starting_structure": "a calculated one from the Materials Project"}, "ground_state": {"method": "r²SCAN", "program": "dft", "energy_above_hull_meV_per_atom": 0, "magnetic_order": "none"}, "notes_on_the_results": {"notes": ["In μΩ cm, the resistivity is 1207 times the transport coupling, λ_tr, over the square of the plasma energy in eV, times 0.97 for how fully 300 K excites the phonons, and times 0.90 for the rest: the current favours the states that scatter least, and the bands change within kT of the Fermi level. The rise with temperature and the value at 77 K are by Ziman's formula, which at 77 K lay 10 to 80% above the full Boltzmann equation in our tests.", "The wire is a square one along a, the best of three directions at right angles, whose walls scatter every electron diffusely. Wires in other directions may differ: in our two tests on cubic metals, they gave up to 7% more in NiAl, and about twice as much in ReO₃.", "The mean free path isn't scaled to the converged plasma energy, and its convergence with the mesh for the Fermi surface wasn't checked. With an eighth of the points on the mesh for the Fermi surface, the resistivity comes out within 1%, and the wire's differs by under 1%. The full mesh's density of states is within 3% of the converged one. The phonons' own mesh wasn't refined. The phonons were calculated directly at none of the wavevectors that would double the primitive cell, so an instability there could be missed."]}, "run_times": {"this_property": ["r²SCAN single point (3 atoms, 128 k-points): 4 s on 4 vCPUs (Intel Xeon).", "r²SCAN relaxation (3 atoms, 576 k-points, 5 steps): 11 s on 4 vCPUs (Intel Xeon).", "r²SCAN relaxation (3 atoms, 3,087 k-points, 7 steps): 7 s on 16 vCPUs (Intel Xeon).", "r²SCAN DFPT electron–phonon coupling with its ground state, Boltzmann resistivity and Eliashberg equations (3 atoms, 675 k-points, 25-point q-mesh, 12,800-point fine k- and q-mesh): 6.7 min on 16 vCPUs (AMD EPYC).", "Together these used 1.8 vCPU-hours."]}}